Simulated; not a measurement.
{"formula": "NaLiCoBr4", "space_group": "I-4", "property": "effective masses", "method": {"name": "r²SCAN+U+rVV10 without spin–orbit coupling or phonons, as the bare bands' conductivity masses, averaged over each edge's carriers at 300 K", "program": "The DFT code and BoltzTraP2 26.3.1"}, "notes": ["A carrier's mass is the harmonic mean over directions.", "The distance to the next band is the least at one k-point, among the states within 0.1 eV of the edge.", "A density-of-states mass is that of one band with both spins which would hold as many carriers.", "The moments are held in their order, which a real crystal may have lost at 300 K. Another order, even of nearly the same energy, can halve or double a heavy mass.", "These masses can depend strongly on the U, and with the same U two codes differed by a quarter in one of our tests. Real carriers in such a crystal may hop as small polarons, which are left out.", "Coordinates of k are in the reciprocal axes of the conventional cell.", "The remaining notes are on the crystal's structure and ground state.", "In our tests on five chlorides and bromides, the gap in r²SCAN with a U was up to 1.5 eV too narrow.", "r²SCAN+U+rVV10 can choose the wrong magnetic order, or give one to a crystal that really has none."], "caution": "Some of these results are doubtful; see the notes after them.", "structure": {"cell": {"a": 6.711, "c": 8.945}, "sites": [["Na", "2a", 0, 0, 0], ["Li", "2b", 0, 0, 0.5], ["Co", "2c", 0, 0.5, 0.25], ["Br", "8g", 0.212, 0.2487, 0.3637]], "relaxed_in": "r²SCAN+U+rVV10 (U = 2.3 eV on Co)", "starting_structure": "a calculated one from the Alexandria database"}, "values": {"electron_mass_mₑ": 18, "electron_masses_by_direction_mₑ": {"in the ab plane": 14, "along c": 40}, "electron_density_of_states_mass_mₑ": 15, "effective_density_of_conduction_states_at_300_K_per_cm3": 1.4e+21, "conduction_bottom_at": "zone-boundary point k = (0.5, 0, 0.5)", "distance_to_the_next_conduction_band_of_its_spin_eV": 0.0, "distance_to_the_conduction_bottom_of_the_other_spin_eV": 1.31, "hole_mass_mₑ": 2.1, "hole_masses_by_direction_mₑ": {"in the ab plane": 3.2, "along c": 1.2}, "hole_density_of_states_mass_mₑ": 1.3, "effective_density_of_valence_states_at_300_K_per_cm3": 3.6e+19, "valence_top_at": "Γ", "distance_to_the_next_valence_band_of_its_spin_eV": 0.32, "distance_to_the_valence_top_of_the_other_spin_eV": 0.27}, "ground_state": {"method": "r²SCAN+U+rVV10", "program": "dft", "energy_above_hull_meV_per_atom": 65, "magnetic_order": "ferromagnetic", "kind_of_order_is_decided_in_this_method": false}, "notes_on_the_results": {"notes": ["The remaining notes are on the crystal's structure and ground state.", "The magnetic order is undecided, since the lowest states are too close to rank with confidence.", "The gap depends on the order: in r²SCAN+U+rVV10 and on the same k-points, another state, with opposed spins and no net moment, has a gap that is 0.09 eV wider."], "on_the_method": {"known_error": "We have no test on magnets or on bands as narrow as its electrons', whose masses depend strongly on the functional and the U, and whose real carriers often hop as small polarons."}}, "run_times": {"this_property": ["r²SCAN+U+rVV10 single point with band energies, 5 runs (7 atoms, 192 k-points, spin-polarised): from 13 s (bands at 46 k-points) to 60 s (bands at 320 k-points) on 16 vCPUs (Intel Xeon), summing to 2.9 min.", "BoltzTraP2, band interpolation and Boltzmann transport (7 atoms, 8 bands, 282 irreducible k-points): 7 s on 4 vCPUs (Intel Xeon).", "Together these used 47 vCPU-minutes."]}}